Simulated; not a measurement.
{"formula": "NaCaNbO4", "space_group": "Cmcm", "property": "spin–orbit splittings at the band edges", "method": {"name": "r²SCAN with spin–orbit coupling", "program": "dft", "known_error": "In our tests on 11 semiconductors with no atom heavier than tellurium, r²SCAN's split-off energies were typically 5% under the measured ones (in Carrier and Wei, arXiv:cond-mat/0403409), while its gaps are usually too narrow, and its spin splittings have had only one test against measurement (Sakano et al., arXiv:1205.3005)."}, "notes": ["The bands, and so the gap, were made self-consistent with spin–orbit coupling, with no atom moved.", "The crystal has an inversion, which with time reversal keeps every level twofold, so no band's spins are split.", "Coordinates of k are in the reciprocal axes of the conventional cell.", "The remaining notes are on the crystal's structure and ground state.", "In a wide-gap oxide of Ti, V, Nb, Ta, Mo or W, the gap in r²SCAN is typically 0 to 15% below the measured edge of absorption, by our tests."], "values": {"r²SCAN_gap_without_the_coupling_eV": 4.73, "r²SCAN_gap_with_the_coupling_eV": 4.73, "valence_top_at": "zone-boundary point k = (0, 1, 0)", "conduction_bottom_at": "Γ", "valence_spin_splitting_meV": 0, "valence_spin_splitting_coefficient_α_eV_Å": 0, "conduction_spin_splitting_meV": 0, "conduction_spin_splitting_coefficient_α_eV_Å": 0}, "structure": {"cell": {"a": 6.149, "b": 9.592, "c": 7.144}, "sites": [["Na", "4c", 0, 0.3229, 0.25], ["Ca", "4a", 0, 0, 0], ["Nb", "4c", 0, 0.6484, 0.25], ["O", "8f", 0, 0.2396, 0.5434], ["O", "8g", 0.2436, 0.53, 0.25]], "relaxed_in": "r²SCAN", "starting_structure": "a calculated one from the Open Quantum Materials Database"}, "ground_state": {"method": "r²SCAN", "program": "dft", "energy_above_hull_meV_per_atom": 40, "magnetic_order": "none"}, "notes_on_the_results": {"notes": ["Without the coupling, neither edge is a threefold level that lies clear of the other bands, so no split-off energy is given."]}, "run_times": {"this_property": ["r²SCAN+SOC single point with band energies (14 atoms, 48 k-points, with a search for the band edges over many further k-points): 13 s on 16 vCPUs (Intel Xeon)."]}}